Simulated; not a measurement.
{"series": "recombinative desorption, as the site changes (reaction: CH₃* + H* → CH₄(g); crystal: Si; face: (001)-2×1; cover of the other sites: none; site's atoms: Si and Ge)", "what_changes": "the site", "about": "These values are gathered from the members' own records, and the series may have further members that aren't given here. A pair of members is compared in the methods that have both. The methods disagree on it if two put it in opposite orders, each by more than any stated margin, and it's otherwise too close to tell if one is within that margin. Signs are counted likewise. A percentage is null where the mean size is within the margin. Agreement between methods doesn't show that they're right.", "quantities": [{"quantity": "the barrier from the lowest earlier minimum on the surface to the saddle, in eV", "methods_and_checks": ["Plane-wave PAW DFT on slabs in the DFT code, with no zero-point terms. A learned potential proposed the structures, r²SCAN+rVV10 converged them, and any other method is a single point on those. This sort of step missed our check against measurements. Against 6 measured barriers to the desorption of H₂ from Si, Ge and diamond, and of HCl and HBr from Ge, with zero-point terms added and the lowest of our mechanisms for each, r²SCAN+rVV10 was off by 0.33 eV on average (15% of their mean size), and too high in 4. On the same structures the error was 0.34 eV (15%) in HSE06-D3(BJ), 0.43 eV (19%) in rev-vdW-DF2, 0.49 eV (21%) in RPBE. Of 8 differences over 0.3 eV between those cases, r²SCAN+rVV10 had the right sign in 8, and was off by 0.63 eV (39%) on average. Most of the references rest on desorption peaks with an assumed prefactor, and are uncertain by about 15%. The largest misses, on diamond, are each for one mechanism. RPBE has no dispersion term, so can put a state that dispersion binds, as it does a large adsorbed molecule, far too high. The methods' agreement is therefore also counted without it."], "members": [{"member": "at neighbouring atoms of two dimers in one row (Si–CH₃ and Ge–H)", "r²SCAN+rVV10": 2.59, "HSE06-D3(BJ)": 2.59, "rev-vdW-DF2": 2.18, "RPBE": 2.26}, {"member": "at the two atoms of one dimer (Si–CH₃ and Ge–H)", "note": "Its own record lists a doubt.", "r²SCAN+rVV10": 2.33, "HSE06-D3(BJ)": 2.34, "rev-vdW-DF2": 2.12, "RPBE": 2.14}], "agreement": {"margin": 0.03, "all methods but RPBE": {"on_each_member's_sign": {"agree": 2, "disagree": 0}, "on_each_pair's_order": {"agree": 1, "disagree": 0}}, "all methods": {"on_each_member's_sign": {"agree": 2, "disagree": 0}, "on_each_pair's_order": {"agree": 1, "disagree": 0}}, "HSE06-D3(BJ) against r²SCAN+rVV10": {"on_each_member's_sign": {"agree": 2, "disagree": 0}, "on_each_pair's_order": {"agree": 1, "disagree": 0}, "mean_difference": 0.005, "mean_absolute_difference_as_percent_of_the_mean_size": 0.2, "mean_absolute_difference_in_changes_between_members_as_percent_of_their_mean_size": 3.8}, "rev-vdW-DF2 against r²SCAN+rVV10": {"on_each_member's_sign": {"agree": 2, "disagree": 0}, "on_each_pair's_order": {"agree": 1, "disagree": 0}, "mean_difference": -0.31, "mean_absolute_difference_as_percent_of_the_mean_size": 12.6, "mean_absolute_difference_in_changes_between_members_as_percent_of_their_mean_size": 76.9}, "RPBE against r²SCAN+rVV10": {"on_each_member's_sign": {"agree": 2, "disagree": 0}, "on_each_pair's_order": {"agree": 1, "disagree": 0}, "mean_difference": -0.26, "mean_absolute_difference_as_percent_of_the_mean_size": 10.6, "mean_absolute_difference_in_changes_between_members_as_percent_of_their_mean_size": 53.8}}}, {"quantity": "the largest rise on the whole way from the reactants to the products, any desorption included, in eV", "methods_and_checks": ["Plane-wave PAW DFT on slabs in the DFT code, with no zero-point terms. A learned potential proposed the structures, r²SCAN+rVV10 converged them, and any other method is a single point on those. This sort of step missed our check against measurements. Against 6 measured barriers to the desorption of H₂ from Si, Ge and diamond, and of HCl and HBr from Ge, with zero-point terms added and the lowest of our mechanisms for each, r²SCAN+rVV10 was off by 0.33 eV on average (15% of their mean size), and too high in 4. On the same structures the error was 0.34 eV (15%) in HSE06-D3(BJ), 0.43 eV (19%) in rev-vdW-DF2, 0.49 eV (21%) in RPBE. Of 8 differences over 0.3 eV between those cases, r²SCAN+rVV10 had the right sign in 8, and was off by 0.63 eV (39%) on average. Most of the references rest on desorption peaks with an assumed prefactor, and are uncertain by about 15%. The largest misses, on diamond, are each for one mechanism. RPBE has no dispersion term, so can put a state that dispersion binds, as it does a large adsorbed molecule, far too high. The methods' agreement is therefore also counted without it."], "members": [{"member": "at neighbouring atoms of two dimers in one row (Si–CH₃ and Ge–H)", "r²SCAN+rVV10": 2.59, "HSE06-D3(BJ)": 2.59, "rev-vdW-DF2": 2.18, "RPBE": 2.26}, {"member": "at the two atoms of one dimer (Si–CH₃ and Ge–H)", "note": "Its own record lists a doubt.", "r²SCAN+rVV10": 2.33, "HSE06-D3(BJ)": 2.34, "rev-vdW-DF2": 2.12, "RPBE": 2.14}], "agreement": {"margin": 0.03, "all methods but RPBE": {"on_each_member's_sign": {"agree": 2, "disagree": 0}, "on_each_pair's_order": {"agree": 1, "disagree": 0}}, "all methods": {"on_each_member's_sign": {"agree": 2, "disagree": 0}, "on_each_pair's_order": {"agree": 1, "disagree": 0}}, "HSE06-D3(BJ) against r²SCAN+rVV10": {"on_each_member's_sign": {"agree": 2, "disagree": 0}, "on_each_pair's_order": {"agree": 1, "disagree": 0}, "mean_difference": 0.005, "mean_absolute_difference_as_percent_of_the_mean_size": 0.2, "mean_absolute_difference_in_changes_between_members_as_percent_of_their_mean_size": 3.8}, "rev-vdW-DF2 against r²SCAN+rVV10": {"on_each_member's_sign": {"agree": 2, "disagree": 0}, "on_each_pair's_order": {"agree": 1, "disagree": 0}, "mean_difference": -0.31, "mean_absolute_difference_as_percent_of_the_mean_size": 12.6, "mean_absolute_difference_in_changes_between_members_as_percent_of_their_mean_size": 76.9}, "RPBE against r²SCAN+rVV10": {"on_each_member's_sign": {"agree": 2, "disagree": 0}, "on_each_pair's_order": {"agree": 1, "disagree": 0}, "mean_difference": -0.26, "mean_absolute_difference_as_percent_of_the_mean_size": 10.6, "mean_absolute_difference_in_changes_between_members_as_percent_of_their_mean_size": 53.8}}}, {"quantity": "the reaction energy, in eV", "methods_and_checks": ["Plane-wave PAW DFT on slabs in the DFT code, with no zero-point terms. A learned potential proposed the structures, r²SCAN+rVV10 converged them, and any other method is a single point on those. This sort of step missed our check against measurements. Against 6 measured barriers to the desorption of H₂ from Si, Ge and diamond, and of HCl and HBr from Ge, with zero-point terms added and the lowest of our mechanisms for each, r²SCAN+rVV10 was off by 0.33 eV on average (15% of their mean size), and too high in 4. On the same structures the error was 0.34 eV (15%) in HSE06-D3(BJ), 0.43 eV (19%) in rev-vdW-DF2, 0.49 eV (21%) in RPBE. Of 8 differences over 0.3 eV between those cases, r²SCAN+rVV10 had the right sign in 8, and was off by 0.63 eV (39%) on average. Most of the references rest on desorption peaks with an assumed prefactor, and are uncertain by about 15%. The largest misses, on diamond, are each for one mechanism. RPBE has no dispersion term, so can put a state that dispersion binds, as it does a large adsorbed molecule, far too high. The methods' agreement is therefore also counted without it."], "members": [{"member": "at neighbouring atoms of two dimers in one row (Si–CH₃ and Ge–H)", "r²SCAN+rVV10": 1.32, "HSE06-D3(BJ)": 1.23, "rev-vdW-DF2": 0.84, "RPBE": 0.49}, {"member": "at the two atoms of one dimer (Si–CH₃ and Ge–H)", "note": "Its own record lists a doubt.", "r²SCAN+rVV10": 1.46, "HSE06-D3(BJ)": 1.43, "rev-vdW-DF2": 1.16, "RPBE": 0.79}], "agreement": {"margin": 0.03, "all methods but RPBE": {"on_each_member's_sign": {"agree": 2, "disagree": 0}, "on_each_pair's_order": {"agree": 1, "disagree": 0}}, "all methods": {"on_each_member's_sign": {"agree": 2, "disagree": 0}, "on_each_pair's_order": {"agree": 1, "disagree": 0}}, "HSE06-D3(BJ) against r²SCAN+rVV10": {"on_each_member's_sign": {"agree": 2, "disagree": 0}, "on_each_pair's_order": {"agree": 1, "disagree": 0}, "mean_difference": -0.06, "mean_absolute_difference_as_percent_of_the_mean_size": 4.3, "mean_absolute_difference_in_changes_between_members_as_percent_of_their_mean_size": 42.9}, "rev-vdW-DF2 against r²SCAN+rVV10": {"on_each_member's_sign": {"agree": 2, "disagree": 0}, "on_each_pair's_order": {"agree": 1, "disagree": 0}, "mean_difference": -0.39, "mean_absolute_difference_as_percent_of_the_mean_size": 28.1, "mean_absolute_difference_in_changes_between_members_as_percent_of_their_mean_size": 128.6}, "RPBE against r²SCAN+rVV10": {"on_each_member's_sign": {"agree": 2, "disagree": 0}, "on_each_pair's_order": {"agree": 1, "disagree": 0}, "mean_difference": -0.75, "mean_absolute_difference_as_percent_of_the_mean_size": 54.0, "mean_absolute_difference_in_changes_between_members_as_percent_of_their_mean_size": 114.3}}}]}